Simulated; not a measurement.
{"material": "amorphous Ge₀.₉Sc₀.₁O₁.₄₂N₀.₃₅ on 4H-SiC", "family": "amorphous insulators on GaN and silicon carbide", "design": {"channel": "4H-SiC", "host": "Ge", "guest": "Sc", "share": 0.1, "nitrogen": 0.2}, "what": "one cell of amorphous Ge₀.₉Sc₀.₁O₁.₄₂N₀.₃₅", "formula": "Sc4Ge36N14O57", "method": "Quenched from the melt with the learned potential PET-MAD, which also gave the vibrations, and relaxed with its cell in r²SCAN (our DFT code). The gap with vibrations is from one snapshot, so its difference from the gap at rest is noisy. A gap is at Γ. It passes over one filled level for every 20 anions, and up to as many empty ones that are spread over fewer than ten atoms. The optical permittivity is from r²SCAN in VASP.", "check_against_measurements": {"summary": "Barriers for holes were compared with 18 photoemission values from three groups, mostly of simple oxides on GaN. A change of insulator within one group's values was 0.63 eV off, against 1.03 eV for predicting no change, but among the metal oxides alone it was hardly better than predicting no change. Barriers for electrons failed the same check (1.6 eV off, no better than no change), and oxynitrides, the interface's own dipole and the other properties are unchecked.", "properties": {"barrier for holes": {"bar": "missed, with an error in a change of 0.63 eV, where 0.5 was allowed and predicting no change gives 1.03", "least_change_taken_as_resolved": "0.65 eV"}}, "failed": {"barrier for electrons": "an error in a change of 1.63 eV, against a bar of 0.50 and 1.60 for predicting no change"}}, "known_limit": "Against 12 measured cases on GaN and SiC, ten of this method's conduction edges were within about 0.8 eV, as often high as low. MgO's was about 3 eV too low, and that of an oxide of Al and Ti 1.5 eV too high. So a change in the barrier for electrons between insulators was no better than predicting none.", "caveats": ["By our own rule, a cell is partly crystallised if its cations' strongest Bragg peak is over half a perfect crystal's. Glassy ones have 0.15 to 0.4 of it, and some lie between.", "The hybrid's gaps of these glasses can miss those of real films by about 2 eV either way. Silica's is 9.9 eV against a measured 8.9 (Afanas'ev and Stesmans, 2000), and MgO's barriers on GaN are 2.3 eV for holes and 0.1 for electrons, against a measured 1.2 and 2.8 (Supardan and colleagues, 2019)."], "quench_ps": 14.4, "partly_crystallised": false, "density_g_cm3": 3.746, "optical_permittivity_zz": 3.016, "gap_ev": {"r2scan": 2.434, "hse06": 3.495, "dielectric_dependent_pbe0": 5.018, "dielectric_dependent_pbe0_with_vibrations": 4.983}, "cations": {"Ge": {"anions_around": 4.028, "median_bond_angstrom": 1.773}, "Sc": {"anions_around": 5.5, "median_bond_angstrom": 2.096}}, "largest_force_left_ev_angstrom": 0.03, "structure_from_learned_potential": {"lattice_angstrom": [[12.063, 0.0, 0.0], [0.0, 12.063, 0.0], [0.0, 0.0, 12.063]], "sites_fractional": [["O", 0.2647, 0.9021, 0.8268], ["Ge", 0.5573, 0.8796, 0.7827], ["O", 0.0559, 0.5023, 0.236], ["N", 0.6386, 0.8399, 0.0939], ["Ge", 0.9504, 0.5998, 0.7095], ["O", 0.2882, 0.1929, 0.6927], ["Ge", 0.6192, 0.1872, 0.6745], ["O", 0.7359, 0.1858, 0.5907], ["O", 0.4975, 0.0116, 0.2247], ["Ge", 0.6221, 0.153, 0.9431], ["O", 0.0764, 0.9324, 0.1487], ["Sc", 0.2772, 0.1983, 0.3508], ["O", 0.3932, 0.2794, 0.2879], ["Ge", 0.322, 0.7862, 0.7568], ["O", 0.9177, 0.6915, 0.4136], ["O", 0.5061, 0.496, 0.3394], ["O", 0.5559, 0.3741, 0.1621], ["Ge", 0.8476, 0.6899, 0.2811], ["Ge", 0.2983, 0.5616, 0.0766], ["O", 0.8154, 0.7421, 0.9674], ["O", 0.9347, 0.1306, 0.462], ["Ge", 0.1785, 0.4361, 0.276], ["Ge", 0.9448, 0.6966, 0.0286], ["O", 0.037, 0.3546, 0.0649], ["Ge", 0.5284, 0.9408, 0.1019], ["O", 0.5862, 0.4469, 0.8911], ["N", 0.19, 0.5263, 0.9773], ["O", 0.1446, 0.2938, 0.2792], ["Ge", 0.1725, 0.9657, 0.2515], ["Ge", 0.8657, 0.1139, 0.0181], ["O", 0.856, 0.3399, 0.4565], ["O", 0.3342, 0.6607, 0.3635], ["Sc", 0.8682, 0.5016, 0.4587], ["N", 0.9192, 0.76, 0.1691], ["O", 0.0555, 0.5501, 0.7952], ["Ge", 0.1452, 0.3859, 0.9713], ["O", 0.5121, 0.1223, 0.5906], ["Ge", 0.8982, 0.7764, 0.5345], ["N", 0.6964, 0.8557, 0.8368], ["Ge", 0.6205, 0.7164, 0.1767], ["O", 0.4553, 0.7783, 0.8149], ["Ge", 0.8652, 0.2283, 0.5415], ["Ge", 0.4398, 0.4044, 0.2394], ["N", 0.1118, 0.3069, 0.8399], ["O", 0.4822, 0.0016, 0.8251], ["O", 0.6164, 0.6649, 0.9184], ["N", 0.6389, 0.5784, 0.1241], ["Ge", 0.2798, 0.4274, 0.5262], ["Ge", 0.3418, 0.7452, 0.2447], ["O", 0.3404, 0.8081, 0.6124], ["O", 0.2435, 0.6719, 0.7914], ["O", 0.5644, 0.8899, 0.6384], ["O", 0.4838, 0.7565, 0.2167], ["Ge", 0.4733, 0.8213, 0.5489], ["O", 0.1033, 0.9974, 0.3775], ["O", 0.4015, 0.9154, 0.0324], ["O", 0.6375, 0.6567, 0.7051], ["N", 0.8497, 0.9649, 0.0402], ["O", 0.7566, 0.7756, 0.555], ["O", 0.9555, 0.2453, 0.6625], ["N", 0.4986, 0.2384, 0.9464], ["O", 0.4865, 0.8905, 0.4238], ["O", 0.2686, 0.6934, 0.1312], ["Ge", 0.3478, 0.2295, 0.9554], ["O", 0.9379, 0.5084, 0.6019], ["O", 0.7191, 0.5447, 0.4976], ["Ge", 0.4461, 0.5946, 0.4308], ["Ge", 0.3623, 0.9736, 0.905], ["Ge", 0.9312, 0.9114, 0.1614], ["N", 0.3048, 0.4678, 0.1957], ["O", 0.6075, 0.0272, 0.0107], ["O", 0.7076, 0.7288, 0.2954], ["O", 0.8319, 0.3686, 0.1624], ["O", 0.9623, 0.1442, 0.1182], ["O", 0.19, 0.46, 0.4196], ["Ge", 0.4108, 0.2235, 0.6169], ["Ge", 0.9619, 1.0, 0.4092], ["Ge", 0.5684, 0.554, 0.9925], ["Sc", 0.6963, 0.4467, 0.2135], ["O", 0.8424, 0.5429, 0.2763], ["N", 0.5195, 0.3053, 0.6958], ["O", 0.9778, 0.7301, 0.6459], ["O", 0.2354, 0.2823, 0.0415], ["N", 0.2951, 0.884, 0.2755], ["N", 0.3378, 0.3505, 0.8573], ["O", 0.2175, 0.1003, 0.2144], ["O", 0.8845, 0.962, 0.2919], ["O", 0.3404, 0.2919, 0.5042], ["O", 0.2921, 0.0984, 0.9362], ["Ge", 0.1322, 0.6391, 0.8839], ["Ge", 0.7402, 0.869, 0.985], ["Ge", 0.6661, 0.6598, 0.564], ["Ge", 0.2357, 0.3183, 0.7512], ["N", 0.0611, 0.7448, 0.9542], ["O", 0.9401, 0.9123, 0.5202], ["O", 0.9221, 0.5525, 0.0442], ["O", 0.3491, 0.0716, 0.4125], ["N", 0.5326, 0.6902, 0.5028], ["O", 0.6687, 0.1411, 0.803], ["Ge", 0.9884, 0.2381, 0.7983], ["Ge", 0.7194, 0.6975, 0.822], ["O", 0.4236, 0.5568, 0.0066], ["O", 0.7468, 0.1974, 0.0063], ["Ge", 0.4924, 0.3514, 0.8386], ["Sc", 0.1077, 0.2059, 0.1427], ["Ge", 0.9448, 0.4551, 0.1473], ["Ge", 0.4088, 0.9692, 0.3343], ["O", 0.2061, 0.4152, 0.6493], ["O", 0.3849, 0.5212, 0.5422], ["O", 0.8355, 0.6132, 0.7965], ["O", 0.9314, 0.1425, 0.8826]]}, "structure_after_r2scan": {"lattice_angstrom": [[11.699, 0.115, 0.145], [0.115, 12.656, -0.428], [0.145, -0.428, 11.702]], "sites_fractional": [["O", 0.2588, 0.8899, 0.8317], ["Ge", 0.5616, 0.8751, 0.7827], ["O", 0.0402, 0.4939, 0.2841], ["N", 0.6337, 0.8424, 0.0876], ["Ge", 0.9568, 0.6258, 0.6837], ["O", 0.2792, 0.1955, 0.6783], ["Ge", 0.6224, 0.175, 0.6755], ["O", 0.7425, 0.184, 0.5893], ["O", 0.4981, 0.0131, 0.2375], ["Ge", 0.6191, 0.1417, 0.9476], ["O", 0.0834, 0.9379, 0.1373], ["Sc", 0.2936, 0.2053, 0.3442], ["O", 0.4015, 0.2811, 0.2595], ["Ge", 0.3259, 0.7749, 0.7617], ["O", 0.9487, 0.7623, 0.3939], ["O", 0.4915, 0.4963, 0.3368], ["O", 0.5634, 0.4022, 0.1491], ["Ge", 0.8575, 0.7235, 0.2822], ["Ge", 0.2873, 0.5597, 0.0785], ["O", 0.8069, 0.7259, 0.9702], ["O", 0.9304, 0.1346, 0.4361], ["Ge", 0.176, 0.4349, 0.2933], ["Ge", 0.9434, 0.6858, 0.022], ["O", 0.0289, 0.3639, 0.094], ["Ge", 0.5259, 0.9456, 0.1045], ["O", 0.5927, 0.429, 0.9046], ["N", 0.1817, 0.516, 0.9724], ["O", 0.1521, 0.2983, 0.2999], ["Ge", 0.1671, 0.9696, 0.2554], ["Ge", 0.8665, 0.097, 0.0123], ["O", 0.8781, 0.3459, 0.4908], ["O", 0.3219, 0.6698, 0.3679], ["Sc", 0.8815, 0.4816, 0.4221], ["N", 0.9278, 0.7684, 0.1576], ["O", 0.0698, 0.5603, 0.745], ["Ge", 0.1358, 0.3821, 0.9876], ["O", 0.5162, 0.1141, 0.5837], ["Ge", 0.8984, 0.7992, 0.5341], ["N", 0.6997, 0.8332, 0.8303], ["Ge", 0.6219, 0.731, 0.1755], ["O", 0.4631, 0.7779, 0.818], ["Ge", 0.8748, 0.2248, 0.5416], ["Ge", 0.4345, 0.4065, 0.223], ["N", 0.1017, 0.3084, 0.8468], ["O", 0.48, 0.9927, 0.8269], ["O", 0.6096, 0.6379, 0.9033], ["N", 0.6407, 0.5935, 0.1305], ["Ge", 0.3003, 0.4296, 0.5401], ["Ge", 0.3338, 0.7516, 0.2508], ["O", 0.3441, 0.7941, 0.6139], ["O", 0.2668, 0.6583, 0.7991], ["O", 0.574, 0.8804, 0.6355], ["O", 0.4786, 0.7642, 0.2192], ["Ge", 0.4785, 0.8154, 0.5452], ["O", 0.0903, 0.9746, 0.3862], ["O", 0.3911, 0.9285, 0.041], ["O", 0.6449, 0.6311, 0.6798], ["N", 0.8554, 0.9547, 0.0266], ["O", 0.7597, 0.7546, 0.5362], ["O", 0.972, 0.2221, 0.6602], ["N", 0.4964, 0.2301, 0.9588], ["O", 0.4815, 0.8956, 0.4329], ["O", 0.2577, 0.6891, 0.1386], ["Ge", 0.3408, 0.2194, 0.9618], ["O", 0.9309, 0.5678, 0.5493], ["O", 0.7117, 0.5335, 0.4395], ["Ge", 0.4321, 0.5999, 0.4315], ["Ge", 0.3537, 0.9705, 0.9073], ["Ge", 0.9371, 0.9098, 0.1495], ["N", 0.2913, 0.4655, 0.1921], ["O", 0.6072, 0.0241, 0.0135], ["O", 0.7102, 0.7554, 0.2958], ["O", 0.8255, 0.4004, 0.2308], ["O", 0.96, 0.1407, 0.1149], ["O", 0.209, 0.4671, 0.4363], ["Ge", 0.4137, 0.2166, 0.6105], ["Ge", 0.9439, 0.9974, 0.4097], ["Ge", 0.5718, 0.5461, 0.9998], ["Sc", 0.6738, 0.4885, 0.2539], ["O", 0.8534, 0.5846, 0.2725], ["N", 0.5209, 0.2891, 0.7049], ["O", 0.9758, 0.7604, 0.6504], ["O", 0.2208, 0.2731, 0.051], ["N", 0.2917, 0.8898, 0.2809], ["N", 0.3348, 0.3347, 0.8717], ["O", 0.204, 0.1024, 0.23], ["O", 0.8745, 0.9644, 0.2811], ["O", 0.3616, 0.299, 0.5006], ["O", 0.2831, 0.0951, 0.9316], ["Ge", 0.137, 0.6213, 0.8668], ["Ge", 0.7461, 0.8561, 0.9789], ["Ge", 0.6724, 0.6439, 0.5347], ["Ge", 0.2344, 0.3145, 0.7581], ["N", 0.0581, 0.725, 0.9378], ["O", 0.8968, 0.9387, 0.5326], ["O", 0.9315, 0.548, 0.049], ["O", 0.3476, 0.0838, 0.4213], ["N", 0.537, 0.6905, 0.4812], ["O", 0.6676, 0.122, 0.8013], ["Ge", 0.9932, 0.2192, 0.8021], ["Ge", 0.7124, 0.68, 0.8085], ["O", 0.4209, 0.5492, 0.0117], ["O", 0.7488, 0.1843, 0.0082], ["Ge", 0.4938, 0.3382, 0.8544], ["Sc", 0.0964, 0.2105, 0.1608], ["Ge", 0.9332, 0.4768, 0.1715], ["Ge", 0.4048, 0.9718, 0.3466], ["O", 0.2287, 0.4173, 0.669], ["O", 0.3945, 0.5319, 0.5538], ["O", 0.8448, 0.6134, 0.7829], ["O", 0.9375, 0.1211, 0.8743]]}, "run_times": ["r²SCAN and HSE06 on the channel's crystal in our DFT code (8 atoms): 8 s on 16 vCPUs (Intel Xeon).", "melt, quench and vibrations of the glass with PET-MAD, 6 runs (111 atoms): 2,089 to 2,262 s each on 4 vCPUs (AMD EPYC).", "r²SCAN relaxation of the glass in our DFT code, 6 runs (111 atoms): 370 to 761 s each on 16 vCPUs (AMD EPYC, Intel Xeon).", "levels of the glass in our DFT code, once with HSE06 and twice with dielectric-dependent PBE0, 6 runs (111 atoms): 310 to 1,553 s each on 16 vCPUs (AMD EPYC, Intel Xeon).", "melt and quench of the insulator on the channel with PET-MAD, 10 runs (290 atoms): 1,181 to 2,045 s each on 16 vCPUs (AMD EPYC).", "r²SCAN relaxation of the stack in our DFT code, 10 runs (386 atoms): 203 to 824 s each on 16 vCPUs (AMD EPYC, Intel Xeon)."]}